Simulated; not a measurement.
{"formula": "Ag3Pb2PaSe6", "space_group": "C2/m", "property": "electric field gradients and quadrupole couplings", "method": {"name": "r²SCAN+rVV10", "program": "dft", "known_error": "In our tests on 74 crystals, 83 quadrupole couplings of various elements lay typically 10% from the measured ones, and within 25% four times in five, though small ones can be far off."}, "notes": ["The gradients are for atoms at rest. Vzz is the tensor's principal value of largest size. A site's number counts its element's sites in the structure's order. The gradients are calculated with harder PAW data than usual, which can change the gradients at elements other than Pa by about a tenth.", "Spin–orbit coupling is left out, which can move the gradients at and beside Pb and Pa. In our tests it moved some heavy elements' by next to nothing, and Bi's in Bi₂Se₃ by over half.", "The remaining notes are on the crystal's structure and ground state.", "Few compounds of Pa have been made, so a missing competing phase is likelier than usual.", "r²SCAN+rVV10 puts Cu's and Ag's filled d levels too high, so such a compound's gap is typically 0.6 to 1.1 eV too narrow, and can close.", "With spin–orbit coupling a gap in r²SCAN+rVV10 is usually too narrow, so it needn't be nearer the real one than the gap without."], "caution": "Some of these results are doubtful; see the notes after them.", "values": {"sites": {"Ag1": {"Vzz_1e21_V_per_m2": 3.49, "asymmetry": 0.3}, "Ag2": {"Vzz_1e21_V_per_m2": -5.29, "asymmetry": 0.01}, "Pb": {"Vzz_1e21_V_per_m2": -4.06, "asymmetry": 0.97}, "Pa": {"Vzz_1e21_V_per_m2": 14.0, "asymmetry": 0.67, "Vzz_axis": "at 60° to its shortest bond (to Se)"}, "Se1": {"Vzz_1e21_V_per_m2": -10.2, "asymmetry": 0.5}, "Se2": {"Vzz_1e21_V_per_m2": -11.8, "asymmetry": 0.19}}}, "structure": {"cell": {"a": 7.367, "b": 13.047, "c": 6.615, "beta": 110.6}, "sites": [["Ag", "2a", 0, 0, 0], ["Ag", "4g", 0, 0.3491, 0], ["Pb", "4h", 0, 0.1728, 0.5], ["Pa", "2d", 0, 0.5, 0.5], ["Se", "4i", 0.2572, 0, 0.7389], ["Se", "8j", 0.2385, 0.3457, 0.7645]], "relaxed_in": "r²SCAN+rVV10", "starting_structure": "a calculated one from the Alexandria database"}, "ground_state": {"method": "r²SCAN+rVV10", "program": "dft", "energy_above_hull_meV_per_atom": 5, "magnetic_order": "none"}, "notes_on_the_results": {"notes": ["Where the asymmetry is near 1, Vzz's sign and axis say little.", "The remaining notes are on the crystal's structure and ground state.", "The crystal's relaxation moved far from the starting structure."]}, "run_times": {"this_property": ["r²SCAN+rVV10 single point with electric field gradients (12 atoms, 135 k-points, 800 eV cutoff): 24 s on 16 vCPUs (AMD EPYC)."]}}